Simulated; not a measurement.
{"formula": "C6H3Cl3O", "space_group": "P2_1/c", "property": "Bader charges", "method": {"name": "r²SCAN+rVV10, with Bader's analysis of the density", "program": "our DFT code", "known_error": "In our tests on over 100 crystals, our DFT code's and VASP's mean charges of an element differed by 0.01 e in the median, and by about 0.3 e at most, in perchlorates, where our DFT code's match a calculation with all the electrons."}, "notes": ["Sites are numbered by element in the order of the structure's list, and are given only where an element's atoms differ by 0.05 e or more.", "A Bader charge is not an oxidation state: in a salt it's usually smaller, and in an alloy it also counts how the atoms share the space.", "Our own script averages the atoms' charges, and gives any maximum of the density on a bond between two like atoms of a non-metal or metalloid to those atoms.", "The remaining notes are on the crystal's structure and ground state.", "In a crystal of molecules, the gap in r²SCAN+rVV10 was typically 35 to 45% narrower than by G₀W₀ in our tests."], "values": {"mean_charges_e": {"C": 0.17, "H": 0.28, "O": -1.18, "Cl": -0.23}, "charges_of_unlike_sites_e": {"C1": 0.65, "C2": 0.07, "C3": 0.1, "C4": 0.07, "C5": 0.06, "C6": 0.08, "H1": 0.1, "H2": 0.61, "H3": 0.14}, "mean_basin_volumes_Å3": {"C": 9.3, "H": 4.8, "O": 15.5, "Cl": 28.8}}, "structure": {"cell": {"a": 3.706, "b": 15.555, "c": 11.969, "beta": 93.78}, "sites": [["C", "4e", -0.0015, 0.235, 0.1007], ["C", "4e", 0.0212, 0.0924, 0.1839], ["C", "4e", 0.0747, 0.6469, 0.4048], ["C", "4e", 0.1837, 0.2339, 0.698], ["C", "4e", 0.1961, 0.1271, 0.2796], ["C", "4e", 0.2834, 0.2136, 0.2882], ["H", "4e", 0.0386, 0.5244, 0.3225], ["H", "4e", 0.0249, 0.6565, 0.9726], ["H", "4e", 0.4281, 0.2394, 0.3621], ["O", "4e", 0.11, 0.7149, 0.9864], ["Cl", "4e", 0.2838, 0.6068, 0.5268], ["Cl", "4e", 0.2977, 0.1259, 0.7006], ["Cl", "4e", 0.3162, 0.0595, 0.3919]], "relaxed_in": "r²SCAN+rVV10", "starting_structure": "a measured one from the Crystallography Open Database"}, "ground_state": {"method": "r²SCAN+rVV10", "program": "our DFT code", "energy_above_hull_meV_per_atom": 211, "magnetic_order": "none"}, "notes_on_the_results": {"notes": ["The remaining notes are on the crystal's structure and ground state.", "Its volume ends 5% smaller than in the measured structure from which it began. The calculation leaves out thermal and zero-point expansion."]}, "run_times": {"this_property": ["Our DFT code, r²SCAN+rVV10 single point with Bader charges (52 atoms, 60 k-points): 34 s on 16 vCPUs (Intel Xeon)."]}}